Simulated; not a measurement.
{"title": "Zn(CH₃)₂(g) → ZnCH₃* + CH₃*, at two bonded surface atoms (bare Ga and bare As) on GaAs(111)A-2×2", "sort": "dissociative adsorption", "process": "epitaxy on GaAs from the vapour, or its doping, pretreatment or contamination", "equation": "Zn(CH₃)₂(g) → ZnCH₃* + CH₃*", "surface": "GaAs(111)A-2×2: one Ga vacancy in each 2×2 unit. It is clean. The site is two bonded surface atoms (Ga and As), which are bare. In the equation, * marks a group on the surface.", "molecules": ["dimethylzinc"], "series": [{"series": "dissociative adsorption, as the face changes (reaction: Zn(CH₃)₂(g) → ZnCH₃* + CH₃*; crystal: GaAs; cover of the other sites: none)", "what_changes": "the face", "here": "(111)A-2×2, at two bonded surface atoms (bare Ga and bare As)"}, {"series": "dissociative adsorption, as the reaction changes (crystal: GaAs; face: (111)A-2×2; cover of the other sites: none; at two bonded surface atoms (bare Ga and bare As))", "what_changes": "the reaction", "here": "Zn(CH₃)₂(g) → ZnCH₃* + CH₃*"}, {"series": "dissociative adsorption, as the crystal changes (reaction: Zn(CH₃)₂(g) → ZnCH₃* + CH₃*; face: (111)A-2×2; cover of the other sites: none; site: two bonded surface atoms)", "what_changes": "the crystal", "here": "GaAs, at two bonded surface atoms (bare Ga and bare As)"}], "method": {"slab": "The slab has 8 atomic layers, and was built at the bulk's r²SCAN+rVV10 lattice constants. Its lowest two layers are held, as is the underside's ending of H on three dangling bonds in four. The top's reconstruction and cover were chosen, and weren't tested against others. For this record DFT relaxed all but the 33 held atoms of the slab's 102 (Ga₄₅As₄₈H₉), in a periodic cell of 13.83 by 13.83 Å at 60° (1.66 nm²) that is 27.5 Å high.", "dft": "Plane-wave PAW DFT in our DFT code, with a cutoff of 510 eV (around which the plane waves fade out), a 2×2 mesh of k-points shifted from Γ by 0.5 and 0.5 of a step, Gaussian smearing of 0.02 eV and a dipole correction. Each gas is one molecule in a box, at the same cutoff. Structures were converged on r²SCAN+rVV10's own forces, to 0.03 eV/Å unless a doubt says otherwise, by our optimiser, in which a learned potential only chooses the next point. Each energy is then a single point with a search for lower electronic states, magnetic ones included. The values in HSE06-D3(BJ), rev-vdW-DF2, RPBE and ωB97M-V are such single points on r²SCAN+rVV10's structures, and not those methods' own minima or saddles. RPBE has no dispersion term, so can put a state that dispersion binds, as it does a large adsorbed molecule, far too high.", "search": "Paths were searched with the potential PET-MAD (PET-MAD-S 1.6, learned from r²SCAN without spin), with D3(BJ) added. From 2 choices of reacting atoms it relaxed 99 poses with the bonds half made, tried to climb from 16 of them to saddles, and drove the bonds from 10 other starts, and found 11 paths, repeats included. The choices were of these sorts: ZnCH₃ goes to the Ga atom and CH₃ to the As atom; ZnCH₃ goes to the As atom and CH₃ to the Ga atom. 2 of the lowest paths were then tried in DFT. The record gives one that runs downhill from the gas if there is one, and otherwise the lowest, preferring those without side reactions. Each saddle has a negative curvature in DFT, and was followed down on both sides. A lower path, or another reaction altogether, may exist. Any barrier between the gas and the path's start wasn't searched for in DFT.", "zero_point_terms": "They are harmonic, from the vibrations of 15 atoms at and around the reacting bonds, with all the others held. Each is for r²SCAN+rVV10's own states, and needn't suit a method whose value is between others.", "warnings": "The optimiser's points go through the program's interface for dynamics, which can warn of a trajectory's energy whenever the search jumps to an unrelated structure. A real change of electronic state at a given structure shows against its single point, and is then listed as a doubt."}, "known_errors": ["This sort of step missed our check against measurements. Against 3 measured activation energies of hydrides' and HCl's sticking on Si(001) and Ge(001), with zero-point terms added and the lowest of our mechanisms for each, r²SCAN+rVV10 was off by 0.33 eV on average (98% of their mean size), and too low in each. On the same structures the error was 0.26 eV (77%) in HSE06-D3(BJ), 0.21 eV (62%) in rev-vdW-DF2, 0.19 eV (57%) in RPBE. An apparent activation energy of sticking is only a rough measure of the saddle's energy from the gas.", "In 94 random steps of this kind, a second search with two to four times the tries found a path more than 0.1 eV lower, or one with no barrier, in 6, where barriers averaged 1.0 eV. Six slower ones hadn't ended, and neither search can find a mechanism that wasn't among its routes.", "On our structures, mostly of non-metals, VASP's single points repeated 133 of r²SCAN+rVV10's barriers to 0.008 eV on average (1% of their mean size), and 159 reaction energies to 0.012 eV (1%). A finer k-mesh moved such values by under 0.01 eV on average (under 1%), and by 0.17 eV at most.", "Energies are electronic ones, extrapolated to no smearing, with no zero-point, thermal or entropy terms and no spin–orbit coupling. They hold for this slab and coverage, and the slab's size wasn't varied for this case."], "doubts": ["Some of these results are doubtful; see the notes after them."], "reacting_bonds": {"site_and_mechanism": "ZnCH₃ goes to the As atom and CH₃ to the Ga atom", "bonds_to_form": ["Zn103–As13", "C104–Ga4"], "bonds_to_break": ["Zn103–C104"]}, "outcome": "One saddle was found on the path.", "values": [{"quantity": "barrier", "definition": "The energy of the saddle less that of the path's start.", "eV": {"r²SCAN+rVV10": 0.12, "HSE06-D3(BJ)": 0.15, "rev-vdW-DF2": 0.29, "RPBE": 0.31, "ωB97M-V": 0.27}, "agreement": "The slab's 4 methods with dispersion span 0.17 eV, or 142% of r²SCAN+rVV10's value.", "zero_point_term_to_add_eV": {"r²SCAN+rVV10": 0.0}}, {"quantity": "saddle's energy from the gas", "definition": "The energy of the saddle less that of the reactants apart. It's negative where the saddle lies below the gas's level.", "eV": {"r²SCAN+rVV10": -0.37, "HSE06-D3(BJ)": -0.44, "rev-vdW-DF2": -0.05, "RPBE": 0.57, "ωB97M-V": -0.26}, "agreement": "The slab's 4 methods with dispersion agree on the sign, and span 0.39 eV, or 105% of r²SCAN+rVV10's value. RPBE, without dispersion, has the opposite sign to r²SCAN+rVV10.", "zero_point_term_to_add_eV": {"r²SCAN+rVV10": 0.03}}, {"quantity": "reverse barrier", "definition": "The energy of the saddle less that of the path's end.", "eV": {"r²SCAN+rVV10": 1.34, "HSE06-D3(BJ)": 1.43, "rev-vdW-DF2": 1.15, "RPBE": 1.12, "ωB97M-V": 1.34}, "agreement": "The slab's 4 methods with dispersion span 0.28 eV, or 21% of r²SCAN+rVV10's value.", "zero_point_term_to_add_eV": {"r²SCAN+rVV10": -0.02}}, {"quantity": "largest rise", "definition": "Each method's own largest rise from one state to a later one, between the reactants and the products, among the states that it calculated. In r²SCAN+rVV10 it's from the path's start to the saddle.", "eV": {"r²SCAN+rVV10": 0.12, "HSE06-D3(BJ)": 0.15, "rev-vdW-DF2": 0.29, "RPBE": 0.57, "ωB97M-V": 0.27}, "agreement": "The slab's 4 methods with dispersion span 0.17 eV, or 142% of r²SCAN+rVV10's value.", "zero_point_term_to_add_eV": {"r²SCAN+rVV10": 0.0}}, {"quantity": "adsorption energy", "definition": "The energy of the path's start less that of the reactants apart. It's negative where the gas binds, before it reacts. Only places near the reacting sites were searched.", "eV": {"r²SCAN+rVV10": -0.5, "HSE06-D3(BJ)": -0.59, "rev-vdW-DF2": -0.34, "RPBE": 0.26, "ωB97M-V": -0.52}, "agreement": "The slab's 4 methods with dispersion agree on the sign, and span 0.25 eV, or 50% of r²SCAN+rVV10's value. RPBE, without dispersion, has the opposite sign to r²SCAN+rVV10.", "zero_point_term_to_add_eV": {"r²SCAN+rVV10": 0.03}}, {"quantity": "reaction energy", "definition": "The energy of the path's end less that of the reactants apart. It's negative where the step releases energy. The product is the minimum in which this path ends, and may not be the lowest.", "eV": {"r²SCAN+rVV10": -1.72, "HSE06-D3(BJ)": -1.87, "rev-vdW-DF2": -1.2, "RPBE": -0.55, "ωB97M-V": -1.59}, "agreement": "The slab's 4 methods with dispersion agree on the sign, and span 0.67 eV, or 39% of r²SCAN+rVV10's value. RPBE, without dispersion, has the same sign as r²SCAN+rVV10.", "zero_point_term_to_add_eV": {"r²SCAN+rVV10": 0.05}}], "rate_constants": {"about": "log₁₀ of rates in s⁻¹ over one saddle at one site, by harmonic transition-state theory. Each takes its method's energies, and r²SCAN+rVV10's quantum vibrations of the atoms that the zero-point terms cover, with those under 50 cm⁻¹ raised to that. The spread is that of the methods with dispersion. It isn't the whole error, since tunnelling, other paths, anharmonic motion and the other atoms' entropy are left out. None is given where a barrier is too low for the theory, or from a molecule that the method binds by under 3kT. They haven't been checked against measurements, and aren't rates of growth or etching.", "tables": [{"of": "From the gas over the saddle. It's for a free site and an ideal gas at 1 Torr, and holds while adsorbed molecules mostly desorb again. None is given where they would mostly fill the site.", "rates": [{"celsius": 400, "log10_per_second": {"r²SCAN+rVV10": 3.6, "HSE06-D3(BJ)": 4.1, "rev-vdW-DF2": 1.2, "RPBE": -3.5, "ωB97M-V": 2.7}, "spread_in_decades": 2.9}, {"celsius": 550, "log10_per_second": {"r²SCAN+rVV10": 3.3, "HSE06-D3(BJ)": 3.7, "rev-vdW-DF2": 1.3, "RPBE": -2.5, "ωB97M-V": 2.5}, "spread_in_decades": 2.4}, {"celsius": 700, "log10_per_second": {"r²SCAN+rVV10": 3.1, "HSE06-D3(BJ)": 3.4, "rev-vdW-DF2": 1.4, "RPBE": -1.8, "ωB97M-V": 2.4}, "spread_in_decades": 2.0}]}, {"of": "From the path's start over the saddle. The molecule can desorb instead, so this doesn't rank gases by how readily they react.", "rates": [{"celsius": 400, "log10_per_second": {"r²SCAN+rVV10": 11.2, "HSE06-D3(BJ)": 11.0, "rev-vdW-DF2": 10.0, "RPBE": null, "ωB97M-V": 10.2}, "spread_in_decades": 1.2}, {"celsius": 550, "log10_per_second": {"r²SCAN+rVV10": 11.4, "HSE06-D3(BJ)": 11.2, "rev-vdW-DF2": 10.4, "RPBE": null, "ωB97M-V": 10.5}, "spread_in_decades": 1.0}, {"celsius": 700, "log10_per_second": {"r²SCAN+rVV10": 11.5, "HSE06-D3(BJ)": 11.4, "rev-vdW-DF2": 10.7, "RPBE": null, "ωB97M-V": 10.8}, "spread_in_decades": 0.8}]}, {"of": "Backwards from the path's end over the saddle.", "rates": [{"celsius": 400, "log10_per_second": {"r²SCAN+rVV10": 2.7, "HSE06-D3(BJ)": 2.0, "rev-vdW-DF2": 4.1, "RPBE": 4.3, "ωB97M-V": 2.7}, "spread_in_decades": 2.1}, {"celsius": 550, "log10_per_second": {"r²SCAN+rVV10": 4.5, "HSE06-D3(BJ)": 3.9, "rev-vdW-DF2": 5.7, "RPBE": 5.8, "ωB97M-V": 4.5}, "spread_in_decades": 1.8}, {"celsius": 700, "log10_per_second": {"r²SCAN+rVV10": 5.7, "HSE06-D3(BJ)": 5.3, "rev-vdW-DF2": 6.7, "RPBE": 6.9, "ωB97M-V": 5.8}, "spread_in_decades": 1.4}]}]}, "notes": ["Where two minima follow each other on the path, the saddle between them wasn't located. They can differ in conformation or in bonding."], "states": {"about": "All of these are r²SCAN+rVV10's, unless a key names another method. An atom's number is its place in the cell, and a bonded neighbour is any atom within about 1.3 times the sum of the covalent radii, which at a saddle can be a mere contact. Energies count from the surface before the step, with any arriving gas far away. An imaginary wavenumber is from DFT's curvature along a direction that the optimiser's model gave, so its size is a lower limit. A slab's gap and edges are those of the whole thin slab at its k-points, surface states and underside included, so they aren't the material's own. Those points omit Γ, so they can overstate even the slab's gap, and serve only to compare states. Where a molecule has no bound empty level, its LUMO is a state of its box. The dipole is the whole cell's, and is positive where its positive end is on top.", "in_order": [{"state": "the surface before the step", "is": "a minimum", "bonded_neighbours_Å": {"Ga4": "As13 2.40, As17 2.40, As14 2.49", "As13": "Ga4 2.40, Ga3 2.40, Ga25 2.50"}, "bader_charges_e": {"Ga4": 0.63, "As13": -0.56}, "gap_eV": {"r²SCAN+rVV10": 1.33, "HSE06-D3(BJ)": 1.68}, "band_edges_from_the_vacuum_eV": {"r²SCAN+rVV10": {"highest_filled": -4.57, "lowest_empty": -3.23}, "HSE06-D3(BJ)": {"highest_filled": -4.68, "lowest_empty": -2.99}}, "dipole_e_Å": 0.04}, {"state": "the arriving gas", "is": "a molecule of ZnC₂H₆", "lengths_Å": {"Zn103–C104": 1.91}, "bonded_neighbours_Å": {"Zn103": "C108 1.91, C104 1.91", "C104": "H107 1.09, H105 1.09, H106 1.09, Zn103 1.91"}, "bader_charges_e": {"Zn103": 0.8, "C104": -0.37}, "homo_lumo_gap_eV": {"r²SCAN+rVV10": 5.88, "HSE06-D3(BJ)": 6.15}}, {"state": "the path's start", "is": "a minimum", "energy_eV": -0.5, "lengths_Å": {"Zn103–As13": 3.14, "C104–Ga4": 3.13, "Zn103–C104": 1.93}, "bonded_neighbours_Å": {"Ga4": "As17 2.40, As13 2.40, As14 2.49", "As13": "Ga4 2.40, Ga3 2.41, Ga25 2.50", "Zn103": "C108 1.93, C104 1.93", "C104": "H107 1.09, H105 1.09, H106 1.10, Zn103 1.93"}, "bader_charges_e": {"Ga4": 0.67, "As13": -0.6, "Zn103": 0.8, "C104": -0.39, "sum over the atoms from the gas": -0.04}, "gap_eV": {"r²SCAN+rVV10": 1.34, "HSE06-D3(BJ)": 1.69}, "dipole_e_Å": 0.1}, {"state": "intermediate 1", "is": "a minimum", "energy_eV": -0.47, "lengths_Å": {"Zn103–As13": 2.74, "C104–Ga4": 2.61, "Zn103–C104": 1.99}, "other_bonds_since_the_reactants": "Ga4–Zn103 formed"}, {"state": "the saddle", "is": "a saddle", "energy_eV": -0.37, "lengths_Å": {"Zn103–As13": 2.39, "C104–Ga4": 2.09, "Zn103–C104": 2.38}, "angles_deg": {"C104–Zn103–As13": 104, "Zn103–C104–Ga4": 75}, "imaginary_wavenumber_per_cm": 44, "bonded_neighbours_Å": {"Ga4": "C104 2.09, As17 2.44, As14 2.51, As13 2.52", "As13": "Zn103 2.39, Ga3 2.44, Ga25 2.52, Ga4 2.52", "Zn103": "C108 1.93, C104 2.38, As13 2.39", "C104": "H105 1.09, H106 1.10, H107 1.10, Ga4 2.09, Zn103 2.38"}, "bader_charges_e": {"Ga4": 0.81, "As13": -0.74, "Zn103": 0.77, "C104": -0.48, "sum over the atoms from the gas": -0.01}, "gap_eV": {"r²SCAN+rVV10": 1.3, "HSE06-D3(BJ)": 1.65}, "dipole_e_Å": 0.12}, {"state": "the path's end", "is": "a minimum", "energy_eV": -1.72, "lengths_Å": {"Zn103–As13": 2.46, "C104–Ga4": 1.97, "Zn103–C104": 4.2}, "bonded_neighbours_Å": {"Ga4": "C104 1.97, As17 2.45, As13 2.46, As14 2.55", "As13": "Ga3 2.38, Ga25 2.44, Ga4 2.46, Zn103 2.46", "Zn103": "C108 1.96, As13 2.46, As21 2.53, As11 2.55", "C104": "H107 1.09, H106 1.09, H105 1.09, Ga4 1.97"}, "bader_charges_e": {"Ga4": 0.92, "As13": -0.75, "Zn103": 0.71, "C104": -0.38, "sum over the atoms from the gas": -0.1}, "gap_eV": {"r²SCAN+rVV10": 1.32, "HSE06-D3(BJ)": 1.69}, "dipole_e_Å": -0.2, "other_bonds_since_the_reactants": "As11–Zn103 and As21–Zn103 formed"}]}, "structures": {"about": "Positions in Å of the reacting groups and the atoms that hold them, with the vacuum along +z. The slab is periodic in its plane, so two bonded atoms may be printed a cell apart. The minima and saddles are r²SCAN+rVV10's.", "the path's start": "Ga3 12.60 2.14 17.47; Ga4 9.39 4.00 17.47; As11 7.21 0.00 17.41; As13 10.23 1.74 17.39; As14 6.91 4.00 17.29; As17 10.23 6.24 17.41; As21 10.23 -1.74 17.41; Ga25 10.36 1.98 14.91; Zn103 10.77 2.69 20.34; C104 9.10 3.64 20.57; H105 8.96 3.81 21.65; H106 9.07 4.63 20.11; H107 8.25 3.07 20.21; C108 12.44 1.76 20.58; H109 13.31 2.26 20.13; H110 12.65 1.71 21.65; H111 12.40 0.73 20.20", "the saddle": "Ga3 12.63 2.11 17.39; Ga4 9.33 4.04 17.94; As11 7.18 0.00 17.42; As13 10.23 1.77 17.28; As14 6.91 3.98 17.29; As17 10.23 6.24 17.41; As21 10.22 -1.75 17.42; Ga25 10.37 2.01 14.78; Zn103 10.59 2.28 19.59; C104 9.11 4.08 20.02; H105 9.95 4.43 20.64; H106 8.40 4.92 19.99; H107 8.59 3.28 20.55; C108 11.57 1.90 21.21; H109 12.31 2.68 21.38; H110 10.89 1.88 22.06; H111 12.09 0.94 21.14", "the path's end": "Ga3 12.64 2.14 17.49; Ga4 9.35 4.10 18.17; As11 7.05 0.03 17.36; As13 10.27 1.96 17.34; As14 6.95 4.03 17.30; As17 10.22 6.26 17.42; As21 10.30 -1.86 17.33; Ga25 10.36 1.99 14.90; Zn103 9.28 0.09 18.59; C104 9.19 3.99 20.13; H105 10.18 4.02 20.59; H106 8.61 4.83 20.51; H107 8.70 3.06 20.43; C108 9.18 -0.13 20.53; H109 10.17 -0.07 20.99; H110 8.56 0.64 20.99; H111 8.75 -1.10 20.79"}, "notes_on_the_results": {"doubts": ["Another proposed path, which might be lower, came to nothing in DFT. The path has a hump, at which no saddle was found."]}, "run_times": ["relaxations with the learned potential PET-MAD and D3(BJ) (102 atoms): 23 s on 8 vCPUs (AMD EPYC).", "search for the step's paths with the learned potential PET-MAD and D3(BJ) (111 atoms): 3,106 s on 16 vCPUs (AMD EPYC).", "r²SCAN+rVV10 relaxation in our DFT code, with the learned potential PET-MAD choosing the steps, 3 runs (102 to 111 atoms): 158 to 779 s each on 16 vCPUs (AMD EPYC, Intel Xeon).", "r²SCAN+rVV10 single point in our DFT code, with a search for lower electronic states, 7 runs (102 to 111 atoms): 246 to 788 s each on 16 vCPUs (AMD EPYC, AMD EPYC 9755, Intel Xeon).", "r²SCAN+rVV10 relaxation of a molecule in our DFT code, with the learned potential PET-MAD choosing the steps (9 atoms): 16 s on 8 vCPUs (AMD EPYC).", "r²SCAN+rVV10 single point of a molecule in our DFT code, with a search for lower electronic states (9 atoms): 17 s on 8 vCPUs (AMD EPYC).", "r²SCAN+rVV10 search for saddles and their ends in our DFT code, with the learned potential PET-MAD choosing the steps (111 atoms): 14,157 s on 16 vCPUs (Intel Xeon).", "rev-vdW-DF2 single point of a molecule in our DFT code, with a search for lower electronic states (9 atoms): 94 s on 8 vCPUs (Intel Xeon).", "RPBE single point of a molecule in our DFT code, with a search for lower electronic states (9 atoms): 56 s on 8 vCPUs (Intel Xeon).", "HSE06-D3(BJ) single point of a molecule in our DFT code, with a search for lower electronic states (9 atoms): 121 s on 8 vCPUs (Intel Xeon).", "ωB97M-V single point of a molecule in our DFT code, with a search for lower electronic states (9 atoms): 247 s on 8 vCPUs (Intel Xeon).", "rev-vdW-DF2 single point in our DFT code, with a search for lower electronic states (102 atoms): 377 s on 16 vCPUs (AMD EPYC 9755).", "RPBE single point in our DFT code, with a search for lower electronic states (102 atoms): 339 s on 16 vCPUs (AMD EPYC 9755).", "HSE06-D3(BJ) single point in our DFT code, with a search for lower electronic states (102 atoms): 1,912 s on 32 vCPUs (AMD EPYC 9755).", "ωB97M-V single point in our DFT code, with a search for lower electronic states (102 atoms): 6,812 s on 32 vCPUs (AMD EPYC 9755).", "rev-vdW-DF2 single points on 3 structures in our DFT code, with a search for lower electronic states (111 atoms): 899 s on 16 vCPUs (Intel Xeon).", "RPBE single points on 3 structures in our DFT code, with a search for lower electronic states (111 atoms): 892 s on 16 vCPUs (Intel Xeon).", "HSE06-D3(BJ) single points on 3 structures in our DFT code, with a search for lower electronic states (111 atoms): 5,328 s on 32 vCPUs (Intel Xeon).", "ωB97M-V single points on 3 structures in our DFT code, with a search for lower electronic states (111 atoms): 24,967 s on 32 vCPUs (Intel Xeon).", "r²SCAN+rVV10 force constants by finite differences in our DFT code, 4 runs (102 to 111 atoms): 3,085 to 7,991 s each on 16 vCPUs (Intel Xeon).", "r²SCAN+rVV10 force constants by finite differences in our DFT code (9 atoms): 778 s on 8 vCPUs (Intel Xeon)."]}